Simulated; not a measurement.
{"formula": "PbZrO3", "space_group": "Pbam", "property": "point defect", "of": {"defect": "Bi on Pb's site", "site": ["Pb", "4h", 0.1936, 0.1243, 0.5]}, "method": {"name": "HSE06 supercell at one k-point, with the atoms relaxed from where r²SCAN left them after a search in PBEsol, and corrected for its size, with r²SCAN's changes of energy in a larger supercell of 160 atoms", "program": "VASP 6.6.1, with our DFT code for the band gap and the permittivities, and pydefect 0.10.1 for the correction", "known_error": "Twenty donors' levels were 0.13 eV from measured ones on average, but the eight deeper than 0.1 eV were 0.3 off and the worst 1.2; those tests had no larger supercell and no relaxation in the hybrid."}, "notes": ["Spin–orbit coupling is left out, and could move a level in the 6p shell of Bi by half an eV or more, though hardly one in its 6s shell.", "Only the nearest neighbours are listed, so longer bonds may be left out. An element's sites are numbered in the order in which the structure lists them.", "In such a compound of Pb, HSE06's gap may be too wide as well as too narrow, and the levels' depths err with it.", "The remaining notes are on the crystal's structure and ground state.", "The gap in r²SCAN is typically 20 to 30% too narrow, by our tests.", "With spin–orbit coupling a gap in r²SCAN is usually too narrow, so it needn't be nearer the real one than the gap without."], "caution": "Some of these results are doubtful; see the notes after them.", "structure": {"cell": {"a": 5.917, "b": 11.825, "c": 8.221}, "sites": [["Pb", "4g", 0.2027, 0.1302, 0], ["Pb", "4h", 0.1936, 0.1243, 0.5], ["Zr", "8i", 0.2397, 0.3762, 0.2504], ["O", "4e", 0, 0, 0.2964], ["O", "4f", 0, 0.5, 0.269], ["O", "4g", 0.1987, 0.9031, 0], ["O", "4h", 0.2233, 0.8444, 0.5], ["O", "8i", 0.0328, 0.2383, 0.2205]], "relaxed_in": "r²SCAN", "starting_structure": "a measured one from the Crystallography Open Database"}, "values": {"host_band_gap_eV": 3.89, "stable_charges": null, "transition_levels": [{"charges": "+1/-3", "above_valence_band_eV": null, "below_conduction_band_eV": null}]}, "ground_state": {"method": "r²SCAN", "program": "our DFT code", "energy_above_hull_meV_per_atom": 34, "magnetic_order": "none"}, "notes_on_the_results": {"notes": ["Charges from +1 to −3 were calculated, in a supercell of 80 atoms whose images lie 10.1 Å apart. There, at one mean-value k-point, away from Γ, VASP relaxed 50 defect structures with PBEsol, and then, with r²SCAN, the best at each charge that the defect held. A relaxation stops, often at its first step in the second functional, once it is predicted to gain under 4 meV more in the first or 8 meV in the second, and that gain is counted. One that runs out of steps may have up to 50 meV left. The size correction (after Kumagai and Oba) uses a static permittivity of 45 to 153 by axis. Each of two sites of Pb had its own search through the charges. The numbers here are for the site Pb2, on which the defect costs least in r²SCAN, to within 0.05 eV, at a charge of 0.", "VASP then relaxed the perfect cell and six of the defect's structures in HSE06, on the same lattice. The perfect cell's atoms moved by up to 0.04 Å, which gained 0.04 eV, and the defect's structures were given the same moves beforehand. The valence-band top is the perfect cell's highest level, moved by r²SCAN's step from its k-point to the true top. The gap of 3.89 eV is HSE06's by our DFT code on r²SCAN's structure, plus the 0.03 eV by which relaxing widened it at the cell's k-point. These values leave out spin–orbit coupling, which narrows the ground state's gap by 0.29 eV.", "With r²SCAN, VASP also relaxed the states that are stable or nearly so in a larger supercell, of 160 atoms whose images lie 14.4 Å apart, and corrected them likewise. That changed their energies by −0.02 eV at +1, +0.09 eV at 0, +0.12 eV at −1, +0.18 eV at −2 and +0.22 eV at −3. HSE06 wasn't run in that cell, and its energies at those charges are given the same changes. A still larger cell might move a level by up to as much again, either way.", "As the Fermi level rises through the gap, the defect's charge seems to go from +1 to −3. (+1/−3) isn't settled: at a charge of 0, the study in r²SCAN, with self-interaction taken out, traps its electron, and the hybrid binds it less than that study does, and by under 0.6 eV if at all, starting from a structure from that study. Whatever that state's energy, the charges +1 and −1 cross 3.35 eV above the valence-band top and 0.54 eV below the conduction-band bottom, so the donor level is at least that deep. The charge of −3 may not be stable at all, since the state at a charge of 0 may lie lower.", "Counting from the valence-band top, the study from r²SCAN's energies, in HSE06's gap of 3.86 eV on r²SCAN's structure, has (+1/0) at 3.25 eV; (0/−1) at 3.28 eV; (−1/−3) at 3.34 eV. That study's energy at a charge of 0 isn't plain r²SCAN's, whose self-interaction tends to spread a carrier. The trapped electron's energy is taken from its orbital, as calculated in the same structure without that carrier.", "At a charge of +1, it has 6 O at 2.20 to 2.65 Å, where Pb had 6 O at 2.46 to 2.81 Å. At a charge of −3, it has 2 O at 2.41 to 2.91 Å, where Pb had 6 O at 2.46 to 2.81 Å (of which 5 O are now 3.27 to 3.47 Å away), and lies 0.5 Å off the site.", "At a charge of −1 it can rearrange, but the best such structure that was found misses being stable by 0.04 eV where it comes nearest: it has 5 O at 2.36 to 2.83 Å, where Pb had 6 O at 2.46 to 2.81 Å (of which 1 O is now 3.25 Å away), and one O atom has moved 1.0 Å away from the defect's site.", "The defect's own relaxation in HSE06 gained 0.01 eV at +1, 0.03 eV at −1, 0.09 eV at −2 and 0.12 eV at −3. With self-interaction taken out, the study in r²SCAN traps an electron 0.61 eV from the conduction-band bottom, at a charge of 0. Methods can differ by half an eV or more on such a carrier, even on one structure.", "The following capture's numbers are only for information, and aren't settled, since one of its two states isn't counted as stable. At a charge of −3 the defect can capture a hole from the valence-band top, which frees 3.27 eV. The atoms then move, by 4.1 amu^½ Å in mass-weighted distance, and give 0.82 eV to phonons, so the emission peaks at 2.45 eV. Of that relaxation, 0.32 eV is the correction for the cell's size, mostly for the ions' polarisation beyond it. The motion and its forces are only those within the cell. By the forces that set off that motion, the phonons' mean energy is 47 meV, and so the Huang–Rhys factor is 18. That makes the band 0.46 eV wide at half its height in the cold, and 0.54 eV at 300 K. The two states' parabolas cross 1.8 eV up, which is the classical barrier to capture without light. Any error in HSE06's gap passes into these energies. This capture is at the level (−2/−3), 3.27 eV above the valence-band top and 0.61 eV below the conduction-band bottom. That isn't among the levels above, since the state at a charge of −2 misses being stable by 0.06 eV where it comes nearest. In that state, with one unpaired electron and 70% of the atoms' spin on one Bi, it has 1 O at 2.31 Å, where Pb had 6 O at 2.46 to 2.81 Å (of which 5 O are now 3.13 to 3.44 Å away), and lies 0.4 Å off the site.", "The levels on the other site are only for information, and are from r²SCAN's energies in the first supercell, counted from HSE06's valence-band top. On Pb1 it costs 0.04 eV more in mid-gap, and has (+1/0) at 3.15 eV; (0/−1) at 3.19 eV; (−1/−3) at 3.27 eV.", "These further numbers aren't settled. A state at a charge of 0 isn't counted, since a carrier is bound less than in r²SCAN with its self-interaction taken out. If it is counted, then by HSE06's own states, at +1, 0, −1, −2 and −3, (+1/−3) lies 0.55 eV below the conduction-band bottom, and the metastable (+1/0) lies 0.22 eV below the conduction-band bottom.", "The remaining notes are on the crystal's structure and ground state.", "The ground state's band edges weren't searched for again with spin–orbit coupling, so its gap with that may be too wide."]}, "run_times": {"this_property": ["Our DFT code, r²SCAN single point (40 atoms, 16 k-points): 17 s on 4 vCPUs (AMD EPYC).", "Our DFT code, HSE06 single point with band energies (40 atoms, 18 k-points, bands at 5 k-points): 3.3 min on 32 vCPUs (AMD EPYC).", "Our DFT code, r²SCAN single point with band energies (40 atoms, 32 k-points, bands at 4 k-points): 9 s on 16 vCPUs (AMD EPYC).", "Our DFT code, r²SCAN DFPT Γ-point phonons, permittivity and Born charges with their ground state (40 atoms, 16 k-points, further k-points of its own for the field's response): 2.6 min on 16 vCPUs (AMD EPYC).", "Our DFT code, r²SCAN DFPT Γ-point phonons with their ground state (40 atoms, 72 k-points): 5.9 min on 16 vCPUs (AMD EPYC).", "pydefect, finite-size charge corrections, 80 runs: 2 to 7 s each on 4 vCPUs, summing to 3.8 min.", "Its runs, timed or not, include those on the perfect crystal, and the semilocal search for the defect's structures."]}}